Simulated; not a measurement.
{"formula": "PbTe", "space_group": "Fm-3m", "property": "the optical frequencies, with the atoms that move in each", "method": {"name": "lattice dynamics at Γ, starting from the crystal as relaxed in revTPSS", "program": "VASP 6.6.1", "run_in": "revTPSS", "as_run": ["VASP calculated the vibrations at Γ from displacements in revTPSS, for the relaxed crystal."], "in_general": "The harmonic frequencies at the zone centre of the primitive cell are calculated in the ground state's own method and magnetic order, for a metal or an insulator. They leave out the longitudinal shift, anharmonicity and the rest of the zone, so they can't show that a crystal is stable. Against 15 or more crystals' measurements, r²SCAN's and HSE06's highest frequency was typically 2 or 3% off, more if soft. Our DFT code gives the force constants, or VASP the forces on displaced atoms, from which our own scripts take them. The scripts impose the crystal's symmetry and the acoustic sum rule, and find the modes."}, "notes": ["VASP calculated the vibrations at Γ from displacements in revTPSS, for the relaxed crystal."], "values": {"lowest_optical_vibration_at_Γ_in_cm⁻¹": 43, "highest_vibration_at_Γ_without_the_longitudinal_shift_in_cm⁻¹": 43}, "structure": {"cell": {"a": 6.5}, "sites": [["Pb", "4a", 0, 0, 0], ["Te", "4b", 0.5, 0.5, 0.5]], "relaxed_in": "revTPSS", "starting_structure": "a measured one from the Crystallography Open Database"}, "notes_on_the_results": {"notes": ["Optical vibrations at Γ in cm⁻¹: 43 (×3). Its kinetic energy is 62% Te and 38% Pb. In a polar crystal these are the transverse frequencies.", "Each element's frequency in cm⁻¹, if one of its atoms moved in every primitive cell, all in step, with the other atoms held, as a root mean square over sites and directions: Pb 27 and Te 34. The root mean square of all the frequencies at Γ, with the three acoustic ones as zero, is 31 cm⁻¹."]}, "run_times": {"this_calculation": ["VASP, revTPSS forces in one displaced cell for Γ phonons, 4 runs (2 atoms): from 35 s (7×7×7 k-mesh) to 48 s (11×11×11 k-mesh) on 16 vCPUs (AMD EPYC), summing to 2.8 min."]}}